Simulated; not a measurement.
{"formula": "Sr6NiIr", "space_group": "C2/m", "property": "magnetic moments under pressure", "method": {"name": "r²SCAN+rVV10, from cells of slightly less and more volume with the shape and atoms relaxed, at 0 K", "program": "dft", "known_error": "In our tests of r²SCAN on three strongly magnetic metals, the net moment's fall with pressure was within 12% of the measured one in two of them, but three times too small in YFe₂, and in 29 crystals whose d ln m/d ln V was 1 or more, another meta-GGA found no magnetic order in half, and typically differed by a factor of two in the rest."}, "notes": ["Its molecules, chains or layers are only weakly bound to one another, so the modulus, and any slope per GPa, is rough.", "The values leave out spin–orbit coupling."], "caution": "The crystal's structure or ground state is in some doubt; see the notes after the results.", "values": {"log_moment_slope_with_log_volume": 3.59, "hydrostatic_bulk_modulus_GPa": 17.1}, "structure": {"cell": {"a": 7.331, "b": 12.716, "c": 7.327, "beta": 107.37}, "sites": [["Sr", "4i", 0.2513, 0, 0.7471], ["Sr", "8j", 0.2461, 0.3438, 0.7482], ["Ni", "2a", 0, 0, 0], ["Ir", "2d", 0, 0.5, 0.5]], "relaxed_in": "r²SCAN+rVV10", "starting_structure": "a calculated one from the Alexandria database"}, "ground_state": {"method": "r²SCAN+rVV10", "program": "dft", "energy_above_hull_meV_per_atom": 89, "magnetic_order": "ferromagnetic", "kind_of_order_is_decided_in_this_method": false}, "notes_on_the_results": {"notes": ["With 2% less and more volume (steps of 0.02 in ln V), and the shape and atoms relaxed, in the same magnetic order, the pressure changes by +0.36 and −0.33 GPa, which is a bulk modulus of 17.1 GPa. Each 1% of volume changes a by 0.24%, b by 0.51% and c by 0.24%, and the angles too.", "The integral of the spin density's size, which is 0.15 μB per atom, changes by −7.19% when squeezed and by +7.17% when stretched, so d ln m/d ln V is 3.59. The net moment changes by +0.019 and −0.020 μB per formula unit.", "The remaining notes are on the crystal's structure and ground state.", "The magnetic order is undecided, since no order with opposed spins was tried. DFT often gives a metal weak moments that the real one lacks, so this one's may not be real."]}, "run_times": {"this_property": ["r²SCAN+rVV10 relaxation in a fixed cell, 7 runs (8 atoms, 288 k-points, spin-polarised): from 81 s (1 step) to 3.7 min (3 steps) on 16 vCPUs (Intel Xeon), summing to 15 min."]}}